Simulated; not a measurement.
{"formula": "Pd5Cu2In", "space_group": "I4/mmm", "property": "relaxed structure and formation energy", "method": {"name": "r²SCAN", "program": "dft", "known_error": "On alloys and other crystals with few anions or none in our tests, it missed measured formation enthalpies by 0.05 eV per atom and volumes by 1.5% on average. Its competing phases and elements may have used any of our builds. Put on one zero, their energies agreed within 0.13 meV per atom in nine of ten, but about one magnetic run in fifty ended in another state."}, "notes": ["A learned potential took the relaxation's first steps, and DFT finished it. No distortion of lower symmetry was looked for, except any that an order of spins or orbitals brings, so the crystal may be unstable against one.", "The hull is built from a list of measured and predicted phases of these elements, in the same method. Most of those were relaxed by a learned potential and then loosely by DFT, which in a few left the potential's cell as it was.", "In our tests the cohesive energies of 22 transition metals missed by 0.4 eV per atom on average, and a compound carries its elements' errors in proportion.", "The states at the Fermi level are averaged over about 0.1 eV.", "A label such as Pd1 counts that element's sites, in the structure's order.", "The formation energy is relative to fcc Pd (ferromagnetic in r²SCAN, unlike the real metal; the moments lower that metal by about 10 meV per Pd atom), fcc Cu and tetragonal In.", "Our list of phases has no other structure of this formula, so none was compared."], "structure": {"cell": {"a": 5.732, "c": 7.159}, "sites": [["Pd", "2a", 0, 0, 0], ["Pd", "8f", 0.25, 0.25, 0.25], ["Cu", "4c", 0, 0.5, 0], ["In", "2b", 0, 0, 0.5]], "relaxed_in": "r²SCAN", "before_relaxation": {"source": "a calculated one from the Alexandria database", "space_group": "I4/mmm", "cell": {"a": 5.728, "c": 7.432}, "sites": [["Pd", "2a", 0, 0, 0], ["Pd", "8f", 0.25, 0.25, 0.25], ["Cu", "4c", 0, 0.5, 0], ["In", "2b", 0, 0, 0.5]]}}, "values": {"formation_energy_eV_per_atom": -0.254, "energy_above_hull_meV_per_atom": 59, "cohesive_energy_eV_per_atom": 4.09, "band_gap_eV": 0.0, "states_at_fermi_level_per_eV_per_atom": 0.54, "unenhanced_sommerfeld_coefficient_mJ_per_K2_per_mol_of_atoms": 1.27, "density_g_per_cm3": 10.93, "volume_Å3_per_atom": 14.7, "magnetic_order": "none", "dimensions_of_bonding": 3, "is_polar": false, "nearest_neighbours_Å": {"Pd–Cu": 2.7, "Pd–In": 2.7, "Pd–Pd": 2.7}, "neighbours": {"Pd1": "8 Pd at 2.70 Å and 4 Cu at 2.87 Å [cuboctahedron]", "Pd2": "6 Pd (2 at 2.70 and 4 at 2.87 Å), 4 Cu at 2.70 Å and 2 In at 2.70 Å [cuboctahedron]", "Cu": "10 Pd (8 at 2.70 and 2 at 2.87 Å) and 2 In at 2.87 Å [cuboctahedron]", "In": "8 Pd at 2.70 Å and 4 Cu at 2.87 Å [cuboctahedron]"}, "shortest_distances_of_other_pairs_Å": {"Cu–Cu": 3.58}, "lowest_mixture_of_other_formulas": [{"formula": "PdCu", "space_group": "Pm-3m", "share_of_atoms": 0.5, "formation_energy_eV_per_atom": -0.124, "structure_is_from": "the Materials Project"}, {"formula": "Pd3In", "space_group": "I4/mmm", "share_of_atoms": 0.5, "formation_energy_eV_per_atom": -0.503, "structure_is_from": "the Materials Project"}], "energy_above_that_mixture_meV_per_atom": 59}, "notes_on_the_results": {"notes": ["No lower state came from starting with parallel or opposed spins."]}, "run_times": {"relaxation_and_ground_state": ["The learned potential PET-MAD, first guess at the structure, which DFT may not use (8 atoms): 10 s on 4 vCPUs (AMD EPYC).", "r²SCAN single point, 9 runs: from 4 s (8 atoms, 75 k-points, spin-polarised) to 27 s (16 atoms, 144 k-points, spin-polarised, light settings) on 4 vCPUs, summing to 1.9 min.", "r²SCAN single point, 2 runs (16 atoms, spin-polarised, light settings): 9 s (144 k-points) and 15 s (180 k-points) on 16 vCPUs (AMD EPYC).", "r²SCAN relaxation (8 atoms, 7×7×7 k-mesh, 8 steps): 9 s on 4 vCPUs (AMD EPYC).", "r²SCAN single point with band energies (8 atoms, 384 k-points, bands at 163 k-points): 20 s on 4 vCPUs (AMD EPYC).", "Together these used 17 vCPU-minutes."]}}